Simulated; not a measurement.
{"material": "amorphous SiO₂/largely crystalline HfO₂ with an oxide layer of 50% Li and 50% Sr", "family": "dipole layers between amorphous silica and largely crystalline hafnia", "design": {"dopant": "Sr", "codopant": "Li", "share": 50}, "added_cations_1e14_per_cm2": {"Li": 3.63, "Sr": 3.63}, "method": "Learned potentials made this structure. NEP89 quenched the two films, and PET-MAD relaxed them, and then, with every mass set to 25 u, melted the middle of the stack at 5000 K, held it at 3200 K for 4.5 ps, cooled it to 1400 K in 9 ps and then to 100 K, and relaxed it. r²SCAN at 500 eV (PAW, Γ point, dipole correction) then relaxed it for up to 12 steps, towards 0.12 eV/Å. Atoms tagged 0 stayed where the potentials put them, and those tagged 2 moved as one body. The undoped stacks' and crystalline oxides' values were calculated beforehand in the DFT code, with the same PAW files. A threshold shift is the vacuum step of a blank, which is the same stack with a layer of HfO₂, less this stack's.", "check_against_measurements": "This method missed its check: for six elements, differences between mean shifts were 0.32 V off, where 0.25 was allowed and predicting no change gives 0.44. That supports a large change's direction, and not its size. The other quantities are unchecked. No measured shift was compared for Li. Measured with Sr alone, in other stacks: the most negative of five caps of unknown dose (Kirsch et al., Applied Physics Letters, 2008), whose shifts were 0.25 to 0.6 V in size (Sivasubramani et al., VLSI Symposium 2007).", "limits": "There is no silicon channel, gate metal or fixed charge, and the layer was put at the interface by hand. The potentials have no explicit long-range electrostatics. PET-MAD's energies favour large dipoles more than r²SCAN's do, so it probably exaggerates differences between layers. The slab's free faces can set its gap. The melt's height is fixed by an assumed volume for each oxide, which the added thickness mostly repeats.", "note": "This is one small glass. Its step scatters from glass to glass by 0.6 to 1.2 V, depending on the layer, so only the mean of many is a prediction. A state's shares are as the DFT code divides it among the atoms, and another division would give other shares.", "zero_of_the_shifts": "The blank only adds HfO₂ to HfO₂, which should shift nothing, yet its vacuum step lies 0.26 ± 0.05 V from that of the stack with no layer, for an unknown cause. So the zero of these shifts is unsure by about that much, and those from the blank were mostly more negative than the measured ones.", "threshold_shift_of_all_cells_V": {"mean": -0.884, "standard_error": 0.082, "cells": 128, "mean_from_the_stack_with_no_layer": -0.619}, "r2SCAN": {"vacuum_step_hafnia_less_silica_eV": -0.943, "slab_gap_eV": 4.123, "highest_filled_state_shares": {"O": 0.93, "Si": 0.04, "Hf": 0.0, "Li": 0.03, "Sr": 0.0}, "lowest_empty_state_shares": {"O": 0.5, "Si": 0.0, "Hf": 0.46, "Li": 0.0, "Sr": 0.04}, "threshold_shift_V": -0.426, "largest_force_left_eV_per_angstrom": 0.092, "dopants": {"Li": {"effective_coordination_number": 2.67, "oxygen_bond_angstrom": 1.892, "share_of_its_oxygens_on_Si": 0.89, "share_of_its_oxygens_on_Hf": 0.33}, "Sr": {"effective_coordination_number": 5.97, "oxygen_bond_angstrom": 2.595, "share_of_its_oxygens_on_Si": 0.42, "share_of_its_oxygens_on_Hf": 0.83}}, "Si_O_Si_bridges": 38, "oxygens_on_one_Si": 21, "O_O_bonds": 0}, "structure_from_the_learned_potentials": {"cell_angstrom": [10.5, 10.5, 28.0], "elements": "O O Si O O O O Si Si O O Si O O O Si O O Si Si Si O O Si O O O Si O O Si Si O O O O O Si Si O O O Si Si O O Si O O Si O O O O O O O O O Si O Si Si O O O O Si Si O O Si Hf O O O Hf Hf O O O Hf O Hf O Hf Hf O O Hf Hf O O O O Hf O O O O Hf Hf O Hf Hf O O O O O O O O O Hf Hf Hf Hf O O O O O Hf O O Hf O O O O Hf O O O Hf Hf O O O Hf O O O O Li O O Sr Li Sr Sr O Li Li O Sr O", "tags": "10001011101011000110110111110011001110110101000100010101111001010000100011221212111121222222212221121212211211221112122212211111111212221122122111111111111111", "positions_angstrom": [[0.038, 10.307, 11.074], [0.514, 7.755, 7.979], [7.578, 5.099, 6.018], [5.448, 2.96, 7.372], [8.509, 8.135, 11.172], [6.96, 9.418, 5.8], [2.212, 6.608, 16.815], [10.42, 10.281, 12.694], [2.595, 0.577, 9.431], [1.35, 4.02, 5.433], [3.063, 8.607, 12.321], [0.034, 3.964, 6.418], [1.229, 1.459, 9.572], [1.978, 6.83, 13.837], [3.249, 5.728, 5.663], [6.077, 6.374, 8.271], [7.47, 6.648, 5.444], [9.823, 6.244, 9.691], [10.212, 1.075, 10.061], [3.808, 7.034, 6.428], [8.764, 4.166, 15.457], [0.318, 1.091, 13.525], [5.039, 7.69, 5.599], [3.582, 10.17, 12.356], [2.313, 4.13, 11.384], [7.378, 0.088, 10.927], [6.565, 2.522, 10.706], [5.506, 6.522, 11.221], [6.71, 7.757, 7.704], [0.316, 5.029, 7.609], [7.644, 1.646, 11.451], [1.639, 7.848, 12.681], [4.504, 6.445, 7.801], [2.979, 3.756, 7.504], [8.968, 9.855, 13.245], [3.181, 0.255, 10.905], [4.638, 6.47, 14.872], [4.164, 3.02, 8.329], [3.828, 6.042, 16.297], [8.94, 5.836, 12.21], [4.05, 3.232, 5.181], [2.023, 5.897, 9.3], [5.555, 2.891, 5.765], [9.568, 6.934, 11.145], [9.461, 0.794, 8.612], [3.743, 1.508, 8.737], [9.966, 0.881, 7.082], [9.209, 2.003, 10.929], [0.534, 10.145, 6.769], [2.902, 4.169, 5.913], [2.411, 9.718, 8.509], [6.254, 6.087, 9.829], [6.595, 4.036, 5.253], [6.23, 5.472, 12.276], [0.008, 2.388, 6.805], [4.79, 2.614, 14.655], [5.734, 8.037, 11.541], [3.954, 6.096, 11.121], [0.618, 7.344, 11.545], [0.559, 6.25, 8.62], [9.084, 4.483, 5.852], [7.603, 5.842, 13.133], [1.488, 8.949, 7.423], [4.266, 4.074, 9.575], [8.576, 0.774, 6.272], [6.12, 1.372, 5.59], [6.996, 5.216, 7.553], [7.029, 0.372, 6.526], [2.993, 4.999, 10.281], [2.605, 8.134, 6.537], [6.599, 0.377, 8.151], [6.583, 7.89, 6.08], [1.507, 0.711, 15.213], [4.732, 4.842, 16.976], [6.5, 5.589, 22.811], [1.581, 0.341, 21.005], [6.38, 1.159, 18.079], [2.692, 9.088, 21.287], [6.892, 1.105, 16.131], [9.358, 3.84, 20.807], [3.99, 0.815, 16.354], [1.064, 4.441, 16.81], [6.878, 9.687, 14.517], [3.985, 2.943, 16.401], [4.058, 2.091, 22.776], [5.198, 0.56, 14.695], [0.106, 0.338, 22.393], [4.111, 0.342, 20.811], [9.306, 2.091, 22.767], [2.695, 2.091, 21.296], [7.942, 5.589, 21.284], [9.305, 5.594, 22.763], [6.502, 9.084, 22.812], [2.593, 8.849, 18.97], [1.249, 2.089, 22.819], [5.357, 0.336, 22.396], [4.108, 3.838, 20.812], [0.841, 9.112, 13.388], [10.473, 5.624, 18.251], [6.827, 3.837, 21.005], [1.557, 7.11, 18.701], [5.355, 7.336, 22.39], [10.445, 8.23, 17.982], [5.356, 3.837, 22.397], [7.944, 2.088, 21.289], [5.069, 2.552, 18.118], [2.692, 5.582, 19.219], [1.578, 3.839, 21.006], [1.912, 2.443, 16.17], [1.993, 9.576, 16.222], [9.356, 7.338, 20.8], [6.828, 0.338, 21.002], [7.89, 5.625, 19.202], [4.618, 7.374, 17.151], [7.148, 9.21, 12.397], [0.103, 3.839, 22.395], [6.202, 7.843, 15.478], [2.692, 5.591, 21.29], [1.248, 5.592, 22.814], [9.36, 0.343, 20.805], [7.724, 7.536, 16.725], [4.106, 7.336, 20.806], [6.501, 2.085, 22.816], [3.782, 9.331, 17.294], [8.012, 2.096, 19.053], [8.095, 4.211, 16.921], [8.503, 0.841, 14.777], [5.404, 9.987, 18.213], [8.116, 9.147, 19.162], [0.152, 3.033, 17.954], [3.047, 0.442, 13.707], [0.103, 7.338, 22.387], [4.615, 9.13, 15.319], [1.575, 7.339, 20.995], [4.058, 9.087, 22.762], [7.942, 9.088, 21.282], [9.036, 3.912, 18.648], [7.278, 7.324, 13.747], [6.826, 7.338, 20.994], [1.25, 9.086, 22.812], [8.678, 7.43, 18.478], [9.307, 9.09, 22.757], [4.056, 5.592, 22.767], [10.206, 5.001, 15.511], [5.173, 10.308, 12.677], [3.572, 7.89, 14.22], [10.069, 0.147, 15.901], [9.128, 2.668, 15.088], [5.275, 5.361, 19.118], [5.9, 1.072, 9.627], [0.245, 7.856, 15.534], [10.153, 0.199, 18.473], [7.524, 1.556, 13.077], [6.279, 4.118, 10.118], [7.716, 9.84, 9.191], [7.768, 4.839, 14.364], [3.573, 4.6, 13.33], [2.827, 4.653, 15.67]]}, "structure_after_r2SCAN": {"cell_angstrom": [10.5, 10.5, 28.0], "elements": "O O Si O O O O Si Si O O Si O O O Si O O Si Si Si O O Si O O O Si O O Si Si O O O O O Si Si O O O Si Si O O Si O O Si O O O O O O O O O Si O Si Si O O O O Si Si O O Si Hf O O O Hf Hf O O O Hf O Hf O Hf Hf O O Hf Hf O O O O Hf O O O O Hf Hf O Hf Hf O O O O O O O O O Hf Hf Hf Hf O O O O O Hf O O Hf O O O O Hf O O O Hf Hf O O O Hf O O O O Li O O Sr Li Sr Sr O Li Li O Sr O", "tags": "10001011101011000110110111110011001110110101000100010101111001010000100011221212111121222222212221121212211211221112122212211111111212221122122111111111111111", "positions_angstrom": [[0.038, 10.277, 11.032], [0.514, 7.755, 7.979], [7.578, 5.099, 6.018], [5.448, 2.96, 7.372], [8.505, 8.11, 11.129], [6.96, 9.418, 5.8], [2.288, 6.625, 16.722], [10.455, 10.252, 12.656], [2.588, 0.582, 9.419], [1.35, 4.02, 5.433], [3.069, 8.57, 12.226], [0.034, 3.964, 6.418], [1.225, 1.463, 9.557], [1.995, 6.77, 13.739], [3.249, 5.728, 5.663], [6.077, 6.374, 8.271], [7.47, 6.648, 5.444], [9.799, 6.221, 9.646], [10.215, 1.066, 10.056], [3.808, 7.034, 6.428], [8.804, 4.096, 15.361], [0.425, 1.056, 13.448], [5.039, 7.69, 5.599], [3.601, 10.123, 12.299], [2.255, 4.098, 11.3], [7.396, 0.052, 10.88], [6.558, 2.482, 10.686], [5.494, 6.483, 11.22], [6.71, 7.757, 7.704], [0.316, 5.029, 7.609], [7.643, 1.605, 11.425], [1.653, 7.805, 12.598], [4.504, 6.445, 7.801], [2.979, 3.756, 7.504], [9.003, 9.832, 13.214], [3.18, 0.26, 10.883], [4.661, 6.38, 14.781], [4.164, 3.02, 8.329], [3.868, 5.97, 16.215], [8.948, 5.795, 12.144], [4.05, 3.232, 5.181], [2.033, 5.923, 9.28], [5.555, 2.891, 5.765], [9.56, 6.909, 11.097], [9.461, 0.794, 8.612], [3.743, 1.508, 8.737], [9.966, 0.881, 7.082], [9.211, 1.984, 10.933], [0.534, 10.145, 6.769], [2.902, 4.169, 5.913], [2.411, 9.718, 8.509], [6.241, 6.079, 9.822], [6.595, 4.036, 5.253], [6.245, 5.407, 12.223], [0.008, 2.388, 6.805], [4.783, 2.546, 14.599], [5.738, 7.986, 11.576], [3.941, 6.059, 11.121], [0.613, 7.319, 11.474], [0.559, 6.25, 8.62], [9.084, 4.483, 5.852], [7.618, 5.784, 13.072], [1.488, 8.949, 7.423], [4.269, 4.076, 9.567], [8.576, 0.774, 6.272], [6.12, 1.372, 5.59], [6.996, 5.216, 7.553], [7.029, 0.372, 6.526], [2.98, 4.988, 10.247], [2.605, 8.134, 6.537], [6.599, 0.377, 8.151], [6.583, 7.89, 6.08], [1.559, 0.665, 15.16], [4.759, 4.764, 16.914], [6.512, 5.546, 22.687], [1.593, 0.298, 20.881], [6.406, 1.047, 18.047], [2.704, 9.045, 21.163], [6.882, 1.029, 16.092], [9.37, 3.797, 20.683], [3.913, 0.733, 16.246], [1.092, 4.379, 16.763], [6.88, 9.618, 14.467], [3.998, 2.873, 16.348], [4.07, 2.048, 22.651], [5.187, 0.497, 14.628], [0.117, 0.295, 22.268], [4.123, 0.299, 20.687], [9.318, 2.048, 22.642], [2.707, 2.048, 21.172], [7.954, 5.546, 21.159], [9.317, 5.551, 22.638], [6.513, 9.041, 22.688], [2.596, 8.811, 18.871], [1.261, 2.046, 22.695], [5.368, 0.293, 22.272], [4.12, 3.795, 20.688], [0.861, 9.057, 13.322], [10.478, 5.584, 18.153], [6.839, 3.794, 20.88], [1.561, 7.07, 18.59], [5.367, 7.293, 22.266], [10.458, 8.181, 17.874], [5.368, 3.794, 22.273], [7.956, 2.045, 21.165], [5.076, 2.406, 18.04], [2.669, 5.508, 19.082], [1.59, 3.796, 20.882], [1.924, 2.411, 16.125], [1.971, 9.505, 16.145], [9.367, 7.295, 20.676], [6.84, 0.295, 20.878], [7.897, 5.584, 19.082], [4.698, 7.295, 17.056], [7.166, 9.186, 12.361], [0.115, 3.796, 22.271], [6.213, 7.778, 15.405], [2.704, 5.548, 21.165], [1.26, 5.549, 22.689], [9.372, 0.3, 20.68], [7.759, 7.485, 16.621], [4.118, 7.294, 20.681], [6.512, 2.042, 22.692], [3.777, 9.242, 17.182], [8.034, 2.049, 18.954], [8.114, 4.157, 16.812], [8.486, 0.778, 14.758], [5.405, 9.88, 18.07], [8.12, 9.112, 19.035], [0.157, 2.976, 17.879], [3.078, 0.373, 13.658], [0.115, 7.296, 22.263], [4.6, 9.047, 15.215], [1.587, 7.296, 20.871], [4.07, 9.044, 22.638], [7.954, 9.045, 21.157], [9.034, 3.863, 18.538], [7.32, 7.26, 13.696], [6.838, 7.295, 20.87], [1.262, 9.043, 22.688], [8.695, 7.386, 18.372], [9.319, 9.047, 22.633], [4.068, 5.549, 22.643], [10.246, 4.923, 15.435], [5.192, 10.282, 12.601], [3.598, 7.792, 14.13], [10.088, 0.101, 15.811], [9.151, 2.595, 14.991], [5.29, 5.413, 19.02], [5.881, 1.026, 9.641], [0.242, 7.816, 15.443], [10.197, 0.148, 18.37], [7.503, 1.465, 13.046], [6.291, 4.114, 10.174], [7.745, 9.827, 9.165], [7.8, 4.753, 14.269], [3.488, 4.51, 13.277], [2.847, 4.605, 15.628]]}, "run_times": ["melt and quench of 2 cells with the learned potential PET-MAD, 64 runs (158 atoms): 2,682 to 5,552 s each on 4 vCPUs (AMD EPYC, Intel Xeon).", "r²SCAN relaxation, 128 runs (158 atoms): 75 to 1,528 s each on 16 vCPUs (AMD EPYC, Intel Xeon).", "HSE06 single point, 4 runs (158 atoms): 374 to 922 s each on 16 vCPUs (AMD EPYC, Intel Xeon)."]}